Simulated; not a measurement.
{"formula": "LaRhPt", "space_group": "P-6m2", "property": "orbital make-up of the electronic states", "method": {"name": "r²SCAN, with Löwdin's projections of the states", "program": "our DFT code", "known_error": "In our tests on 61 crystals, our DFT code and VASP agreed within 0.05 eV on a centre and 1 point on a share nine times in ten, but another choice of orbitals often changes a share by 10 to 60% of itself, and typically moves a centre by 0.1 eV, or by 0.3 for an early metal's d and 0.7 for a metal's p."}, "notes": ["Our DFT code projects the states on free atoms' orbitals, made orthogonal by Löwdin's method, and our own script averages over energy, so counts and shares are approximate.", "A shell's centre is the mean energy of the middle 80% of its filled states, over all its element's atoms, and its marks are the means around their 10% and 90% points. Its count includes its share of the bonds, so a formally empty shell has one too.", "Energies are from the Fermi level, and states are counted down to −12 eV, or −17 for La 5d. A shell may have gaps between its marks, so its centre is a mean and needn't be a level. Weight in a distant band can pull a mark far out, and the centre too.", "Densities of states are of both spins, and are converged to about 5%, except beside narrow peaks and in dips. Those at the Fermi level are averaged over about 0.1 eV, so beside a steep edge they take in its tail.", "The rest of the states lies in shells that aren't named, such as most elements' outer s, or in no orbital, as between the atoms. Most metals' empty p shells aren't projected on, so their neighbours' counts and shares take in part of that weight.", "The d shell of La is wide enough to take in part of the neighbours' states, so its weight in the filled states and at the Fermi level can be too high.", "The f shell of La is empty in the free atom, so its count is mixed in from other states, and its weight in the filled states and at the Fermi level depends much on the projection.", "These states are calculated without spin–orbit coupling, which would split Pt 5d."], "structure": {"cell": {"a": 4.368, "c": 4.047}, "sites": [["La", "1a", 0, 0, 0], ["Rh", "1d", "1/3", "2/3", 0.5], ["Pt", "1f", "2/3", "1/3", 0.5]], "relaxed_in": "r²SCAN", "starting_structure": "a calculated one from the Alexandria database"}, "values": {"filled_shells": {"La 5d": {"electrons_per_atom": 1.9, "centre_eV": -2.41, "lower_mark_eV": -4.6, "upper_mark_eV": -0.7}, "La 4f": {"electrons_per_atom": 0.2, "centre_eV": -1.63, "lower_mark_eV": -3.9, "upper_mark_eV": -0.3}, "Rh 4d": {"electrons_per_atom": 8.4, "centre_eV": -1.86, "lower_mark_eV": -4.2, "upper_mark_eV": -0.4}, "Pt 5d": {"electrons_per_atom": 8.9, "centre_eV": -3.15, "lower_mark_eV": -4.4, "upper_mark_eV": -0.8}}, "states_at_the_fermi_level_per_eV_per_atom": 0.16, "mean_states_per_eV_per_atom_in_ranges_from_the_fermi_level": {"−1.5 to 0 eV": 1.49, "−0.3 to 0 eV": 0.83, "0 to 0.3 eV": 0.062, "0 to 1.5 eV": 0.5}, "shares_at_the_fermi_level_percent": {"Rh 4d": 45, "Pt 5d": 19, "La 5d": 7, "La 4f": 4, "the rest": 25}, "states_at_the_fermi_level_per_eV_per_atom_of_its_element": {"La 5d": 0.032, "La 4f": 0.017, "Rh 4d": 0.21, "Pt 5d": 0.092}}, "ground_state": {"method": "r²SCAN", "program": "our DFT code", "energy_above_hull_meV_per_atom": 62, "magnetic_order": "none"}, "notes_on_the_results": {"notes": ["Within 1.5 eV of the Fermi level the density of states, per eV and atom and averaged over about 0.1 eV, is highest (2.09) at −0.55 eV. It stays above half of that from −2.12 to −0.18 eV, which reaches beyond those 1.5 eV. Within 1.5 eV of the Fermi level it is lowest (0.048) at +0.25 eV.", "The remaining notes are on the crystal's structure and ground state.", "The crystal lies 62 meV per atom above another structure of this formula, one built by analogy with a form of CeRhPt, in space group Imma."]}, "run_times": {"this_property": ["Our DFT code, r²SCAN single point with density of states (3 atoms, 9×9×9 k-mesh, 4,624-point k-mesh for the density of states): 45 s on 4 vCPUs (Intel Xeon)."]}}